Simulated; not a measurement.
{"formula": "Sr3CrN3", "space_group": "Cmcm", "property": "refractive index and optical absorption", "method": {"name": "r²SCAN by independent particles, moved to HSE06's gap, without excitons, local fields, phonons or spin–orbit coupling", "program": "dft", "known_error": "We have no test on magnets, and in our tests on 54 other crystals with direct gaps over 1.2 eV, it missed the refractive index measured below the gap by 3% on average."}, "notes": ["HSE06 can open a false gap in a magnetic chalcogenide, pnictide or intermetallic compound of V, Cr, Fe, Co or Ni that is really a metal, or make a real gap far too wide: in one of our tests three times the measured one.", "The onsets share the error of HSE06's gap. In our tests on 44 magnetic insulators of 3d metals, HSE06 missed the measured gap, mostly an edge of absorption, by 0.7 eV on average, and was usually too wide.", "The remaining notes are on the crystal's structure and ground state.", "r²SCAN can choose the wrong magnetic order, or give one to a crystal that really has none."], "caution": "Some of these results are doubtful; see the notes after them.", "values": {"refractive_index_at_long_wavelengths": 2.61, "electronic_permittivity": 6.81, "refractive_index_at_589_nm": 2.84, "refractive_index_at_589_nm_by_polarisation": {"along a": 2.09, "along b": 3.22, "along c": 3.08}, "birefringence_at_long_wavelengths": 0.078, "birefringence_at_589_nm": 1.133, "abbe_number": null, "onset_of_direct_absorption_at_1_per_μm_eV": 1.52, "onset_above_band_gap_eV": 0.0, "onset_of_direct_absorption_at_10_per_μm_eV": 1.93, "direct_absorption_at_589_nm_per_μm": 9.6, "efficiency_of_an_ideal_solar_cell_0.5_μm_thick_by_direct_absorption_percent": 31.7}, "structure": {"cell": {"a": 8.817, "b": 10.729, "c": 5.39}, "sites": [["Sr", "4c", 0, 0.1098, 0.25], ["Sr", "8g", 0.2099, 0.3827, 0.25], ["Cr", "4c", 0, 0.7001, 0.25], ["N", "4c", 0, 0.8728, 0.25], ["N", "8g", 0.1818, 0.6336, 0.25]], "relaxed_in": "r²SCAN", "starting_structure": "a calculated one from the Alexandria database"}, "ground_state": {"method": "r²SCAN", "program": "dft", "energy_above_hull_meV_per_atom": 65, "magnetic_order": "antiferromagnetic"}, "notes_on_the_results": {"notes": ["Every transition is moved up by 1.03 eV, which makes the least direct gap 1.52 eV, as in HSE06. That is also its band gap.", "The transition across r²SCAN's least direct gap, at Γ, is weak: its Kane energy 2|p|²/m is 0.08 eV, as a mean over polarisations (0.23 along a, 0.00 along b and 0.00 along c). No transition at that point up to 3.0 eV higher has a mean Kane energy of 1 eV.", "Some polarisation reaches 1 per μm at 1.52 eV, and at 1.90 eV all of them do, a spread of 0.38 eV. By axis, it is first reached at 1.52 eV along a, 1.62 eV along b and 1.90 eV along c.", "Up to 9 eV, the mean ε₂, smoothed by 0.1 eV, has 5 peaks, of which the lowest in energy and the most prominent are 4.5 at 2.2 eV, 4.9 at 2.9 eV, 4.4 at 4.1 eV and 7.7 at 5.6 eV.", "Light of 589 nm lies above the direct gap, so the index there is the real part of a complex one, which we haven't tested and which can change fast with the wavelength. The mean index doesn't rise from 656 nm to 486, where it is 3.07 and 2.75, so it has no Abbe number.", "Sunlight (AM1.5G) offers 28.2 mA/cm² above the band gap of 1.52 eV, of which a film 500 nm thick on a mirror, with no reflection at its front, absorbs 28.2. With only the radiative loss of a perfect absorber with that gap, a film's efficiency would be 31.7%. That is as uncertain as the absorption near the edge.", "The shift exceeds the gap that it corrects, so the strength of the absorption near the edge is uncertain. Where that absorption is strong, the index is uncertain too, even at long wavelengths. In a magnet one shift for all transitions is crude, and those within an ion's own shell, which colour many such crystals, are missing.", "The remaining notes are on the crystal's structure and ground state.", "The crystal lies 65 meV per atom above another structure of this formula, one from the Materials Project in space group P6_3/m.", "Without a U, the gap in r²SCAN of a compound with moments on an open d shell can be several times too narrow."]}, "run_times": {"this_property": ["HSE06 single point with band energies (14 atoms, 36 k-points, bands at 4 k-points, spin-polarised): 50 s on 16 vCPUs (Intel Xeon).", "r²SCAN single point with independent-particle optics (14 atoms, 180 k-points, 45-point k-mesh for the optics, 150 bands, k·p interpolation between the k-points, spin-polarised): 64 s on 16 vCPUs (Intel Xeon).", "r²SCAN single point with independent-particle optics (14 atoms, 180 k-points, 1 k-point for the optics, 58 empty bands, spin-polarised): 78 s on 16 vCPUs (Intel Xeon).", "Together these used 51 vCPU-minutes."]}}